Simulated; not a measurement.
{"formula": "SrNiTeO6", "space_group": "P312", "property": "Pockels effect", "method": {"name": "r²SCAN perturbation theory for χ⁽²⁾ and the Raman tensors, and r²SCAN+U (U = 2.4 eV on Ni) for the Born charges and the vibrations at Γ, in a clamped cell at 0 K and at low optical frequency", "program": "The DFT code, with our own scripts for combining those by Veithen, Gonze and Ghosez's formula", "known_error": "In our tests on ten bulk crystals with gaps over 1.5 eV in r²SCAN, a main entry was typically 16% from the measured one and 0.6 to 1.3 times it, but three or four times off against films of AlN and GaN, and other entries were rougher."}, "notes": ["r is in Voigt's notation, with x along a and z along c. Symmetry gives the entries that aren't listed, and all change sign in the inverted crystal.", "Each largest value is over all polarisations of the light and directions of the field. The field's sense, which isn't given, is the one that makes r positive, and its parts' signs follow that.", "A field E changes the refractive index n by −n³rE/2.", "The values leave out spin–orbit coupling.", "The remaining notes are on the crystal's structure and ground state.", "In a compound of low-spin Fe, Co or Ni without moments, the gap in r²SCAN+U can be too wide as well as too narrow."], "structure": {"cell": {"a": 5.012, "c": 5.459}, "sites": [["Sr", "1a", 0, 0, 0], ["Ni", "1d", "1/3", "2/3", 0.5], ["Te", "1f", "2/3", "1/3", 0.5], ["O", "6l", 0.0079, 0.3811, 0.6956]], "relaxed_in": "r²SCAN+U (U = 2.4 eV on Ni)", "starting_structure": "a calculated one from the Alexandria database"}, "values": {"largest_r_pm_per_V": 1.03, "largest_n3r_pm_per_V": 12.7, "largest_n3r_over_the_permittivity_along_the_field_pm_per_V": 1.13, "of_the_largest_r": {"light_polarised": "at θ = 75° from z and φ = 0° from x", "field": "at θ = 90° from z and φ = 90° from x", "electrons_part_pm_per_V": 1.7, "ions_part_pm_per_V": -0.67, "clamped_permittivity_along_the_field": 11.3, "vibrations_that_give_most": [{"frequency_cm-1": 380, "part_pm_per_V": 0.47, "kinetic_energy": "42% on O, 41% on Ni and 17% on Te"}, {"frequency_cm-1": 527, "part_pm_per_V": -0.37, "kinetic_energy": "69% on O and 31% on Ni"}, {"frequency_cm-1": 125, "part_pm_per_V": -0.29, "kinetic_energy": "76% on Sr and 11% on Te"}]}, "r_pm_per_V": {"r22": -0.95, "r41": -0.28}, "electrons_parts_pm_per_V": {"r22": -1.83, "r41": 0.0}, "ions_parts_pm_per_V": {"r22": 0.88, "r41": -0.28}, "refractive_indices_for_light_polarised": {"across c": 2.342, "along c": 1.81}}, "ground_state": {"method": "r²SCAN+U", "program": "dft", "energy_above_hull_meV_per_atom": 5, "magnetic_order": "none"}, "notes_on_the_results": {"notes": ["The electrons' response keeps r²SCAN's own gap, which is about 1.8 eV on its k-mesh, though a mesh can miss the band edges. The cell is clamped, as above its acoustic resonances, so the part that a piezoelectric strain adds is left out.", "The product n³r is largest for about the same light and field as r.", "The ratio of n³r to the clamped permittivity along the field is largest for about the same light and field as r.", "The third order and the refractive indices are calculated without the U, so their gap is usually narrower than the ground state's, and the electrons' response may be too large. With the U the electrons' mean linear susceptibility is 3.69, against 3.75 without it, which by Miller's rule would multiply χ⁽²⁾ by about 0.96. The clamped permittivity has the U, and so can be under n². The tests that give the known error had no crystal that needs a U."]}, "run_times": {"this_property": ["r²SCAN DFPT Raman tensors and χ⁽²⁾ with their ground state (9 atoms, 5×5×5 k-mesh, further k-points of its own for the field's response): 39 s on 16 vCPUs (AMD EPYC).", "r²SCAN+U DFPT Γ-point phonons, permittivity and Born charges with their ground state (9 atoms, 150 k-points, further k-points of its own for the field's response): 28 s on 16 vCPUs (AMD EPYC).", "Together these used 18 vCPU-minutes."]}}